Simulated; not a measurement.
{"formula": "CoAsTe", "space_group": "P2_13", "property": "spin–orbit splittings at the band edges", "method": {"name": "r²SCAN with spin–orbit coupling", "program": "dft", "known_error": "In our tests on 11 semiconductors with no atom heavier than tellurium, r²SCAN's split-off energies were typically 5% under the measured ones (in Carrier and Wei, arXiv:cond-mat/0403409), while its gaps are usually too narrow, and its spin splittings have had only one test against measurement (Sakano et al., arXiv:1205.3005)."}, "notes": ["The bands, and so the gap, were made self-consistent with spin–orbit coupling, with no atom moved.", "Coordinates of k are in the reciprocal axes of the conventional cell."], "caution": "The crystal's structure or ground state is in some doubt; see the notes after the results.", "structure": {"cell": {"a": 5.989}, "sites": [["Co", "4a", 0.2605, 0.2605, 0.2605], ["As", "4a", 0.8757, 0.8757, 0.8757], ["Te", "4a", 0.6237, 0.6237, 0.6237]], "relaxed_in": "r²SCAN", "starting_structure": "a calculated one from the Alexandria database"}, "values": {"r²SCAN_gap_without_the_coupling_eV": 0.58, "r²SCAN_gap_with_the_coupling_eV": 0.54, "valence_top_at": "near k = (0.34, 0.32, 0)", "conduction_bottom_at": "near k = (0.08, 0.08, 0)", "valence_spin_splitting_meV": 51, "conduction_spin_splitting_meV": 19}, "ground_state": {"method": "r²SCAN", "program": "dft", "energy_above_hull_meV_per_atom": 33, "magnetic_order": "none"}, "notes_on_the_results": {"notes": ["Without the coupling, neither edge is a threefold level that lies clear of the other bands, so no split-off energy is given.", "Spins at the valence edge: the band's two branches lie 51 meV apart. The edge is a valley away from the k-points at which time reversal makes them meet, so it has no linear coefficient.", "Spins at the conduction edge: the band's two branches lie 19 meV apart. The edge lies 0.124 Å⁻¹ from Γ, where time reversal makes them meet, and 4.5 meV lower than the band there. At Γ the level is fourfold, or nearly, so no one linear coefficient describes it.", "The remaining notes are on the crystal's structure and ground state.", "Another structure of this formula, one built by analogy with a form of CoAsSe, in space group Pbca, lies 33 meV per atom below the crystal.", "Without spin–orbit coupling, a narrow gap in r²SCAN of a compound of Sb, Te, Hg or Tl can be too wide as well as too narrow."]}, "run_times": {"this_property": ["r²SCAN+SOC single point with band energies (12 atoms, 5×5×5 k-mesh, with a search for the band edges over many further k-points): 29 s on 16 vCPUs (Intel Xeon)."]}}